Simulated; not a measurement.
{"formula": "Sr3Y2Ge3O12", "space_group": "Ia-3d", "property": "spin–orbit splittings at the band edges", "method": {"name": "r²SCAN with spin–orbit coupling", "program": "dft", "known_error": "In our tests on 11 semiconductors with no atom heavier than tellurium, r²SCAN's split-off energies were typically 5% under the measured ones (in Carrier and Wei, arXiv:cond-mat/0403409), while its gaps are usually too narrow, and its spin splittings have had only one test against measurement (Sakano et al., arXiv:1205.3005)."}, "notes": ["The bands, and so the gap, were made self-consistent with spin–orbit coupling, with no atom moved.", "The crystal has an inversion, which with time reversal keeps every level twofold, so no band's spins are split.", "The remaining notes are on the crystal's structure and ground state.", "The gap in r²SCAN is typically 20 to 30% too narrow, by our tests."], "structure": {"cell": {"a": 13.113}, "sites": [["Sr", "24c", 0.125, 0, 0.25], ["Y", "16a", 0, 0, 0], ["Ge", "24d", 0.375, 0, 0.25], ["O", "96h", 0.0395, 0.0518, 0.659]], "relaxed_in": "r²SCAN", "starting_structure": "a calculated one from the Materials Project"}, "values": {"r²SCAN_gap_without_the_coupling_eV": 3.89, "r²SCAN_gap_with_the_coupling_eV": 3.89, "valence_top_at": "Γ", "conduction_bottom_at": "Γ", "valence_spin_splitting_meV": 0, "valence_spin_splitting_coefficient_α_eV_Å": 0, "conduction_spin_splitting_meV": 0, "conduction_spin_splitting_coefficient_α_eV_Å": 0}, "ground_state": {"method": "r²SCAN", "program": "dft", "energy_above_hull_meV_per_atom": 0, "magnetic_order": "none"}, "notes_on_the_results": {"notes": ["Without the coupling, the valence edge at Γ is a threefold level. With it, the second pair of levels there lies under 1 meV lower than the first, and the third 2.4 meV lower. The closest fit to one threefold level has a split-off energy of 2.4 meV. That doesn't count as a value, since without the coupling another level lies only 31 meV beyond it, and may be among those pairs.", "Without the coupling, the conduction edge isn't a threefold level that lies clear of the other bands, so it gets no split-off energy."]}, "run_times": {"this_property": ["r²SCAN+SOC single point with band energies (80 atoms, 2×2×2 k-mesh, with a search for the band edges over many further k-points): 75 s on 16 vCPUs (AMD EPYC)."]}}